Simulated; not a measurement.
{"title": "C₂H₅* + H* → C₂H₆(g), at two top atoms that face each other across a trough (Ga–C₂H₅ and P–H) on GaP(110)", "sort": "recombinative desorption", "process": "epitaxy on GaP from the vapour, or its doping, pretreatment or contamination", "equation": "C₂H₅* + H* → C₂H₆(g)", "surface": "GaP(110): unreconstructed, and the face of cleavage rather than the usual one of growth. It is clean but for the reacting site. The site is two top atoms that face each other across a trough (Ga and P), of which the first bears C₂H₅ and the second H. In the equation, * marks a group on the surface.", "series": [{"series": "recombinative desorption, as the reaction changes (crystal: GaP; face: (110); cover of the other sites: none; site: two top atoms that face each other across a trough)", "what_changes": "the reaction", "here": "C₂H₅* + H* → C₂H₆(g), at two top atoms that face each other across a trough (Ga–C₂H₅ and P–H)"}, {"series": "recombinative desorption, as the crystal changes (reaction: C₂H₅* + H* → C₂H₆(g); face: (110); cover of the other sites: none; site: two top atoms that face each other across a trough)", "what_changes": "the crystal", "here": "GaP, at two top atoms that face each other across a trough (Ga–C₂H₅ and P–H)"}, {"series": "recombinative desorption, as the site changes (reaction: C₂H₅* + H* → C₂H₆(g); crystal: GaP; face: (110); cover of the other sites: none)", "what_changes": "the site", "here": "at two top atoms that face each other across a trough (Ga–C₂H₅ and P–H)"}], "method": {"slab": "The slab has 5 atomic layers, and was built at the bulk's r²SCAN+rVV10 lattice constants. Its lowest layer is held, as is the underside's ending of H. The top's reconstruction and cover were chosen, and weren't tested against others. For this record DFT relaxed all but the 24 held atoms of the slab's 80 (Ga₃₀P₃₀C₂H₁₈), in a periodic cell of 11.53 by 10.87 Å at 90° (1.25 nm²) that is 25 Å high. Any DFT that went into making the slab beforehand, as for its lattice constants, was done in our DFT code, another plane-wave PAW code.", "dft": "Plane-wave PAW DFT in VASP 6.6.1, with a cutoff of 500 eV, a 2×2 mesh of k-points shifted from Γ by 0.5 and 0.5 of a step, Gaussian smearing of 0.02 eV and a dipole correction. Each gas is one molecule in a box, at the same cutoff. The PAW datasets are VASP's C_GW_new, Ga_d, H_GW and P_h, whose projectors are applied in real space on slabs. Structures were converged on r²SCAN+rVV10's own forces, to 0.03 eV/Å unless a doubt says otherwise, by our optimiser, in which a learned potential only chooses the next point. Each energy is then a single point from a fresh start, with its total moment held at a whole number. Where a closed shell on a slab had orbitals that polarise easily, or a narrow gap, a start with opposed moments was tried too, and a triplet if that won, if the gap was narrow or, in r²SCAN+rVV10, if one atom had filled and empty levels close together. A molecule with a small gap was tried at other total moments. Other methods began from r²SCAN+rVV10's moments, and on a slab kept an open shell's total. The lowest state is given, and that search can miss a lower one. The values in HSE06-D3(BJ), rev-vdW-DF2 and RPBE are such single points on r²SCAN+rVV10's structures, and not those methods' own minima or saddles. RPBE has no dispersion term, so can put a state that dispersion binds, as it does a large adsorbed molecule, far too high. Short launches in RPBE start each run, seed its spins, and print the charges of r²SCAN+rVV10's orbitals, which they then hold still. Their energies and forces, of which VASP can warn, aren't used.", "search": "Paths were searched with the potential PET-MAD (PET-MAD-S 1.6, learned from r²SCAN without spin), with D3(BJ) added. From 1 choice of reacting atoms it relaxed 109 poses with the bonds half made, tried to climb from 15 of them to saddles, and drove the bonds from 10 other starts, and found 10 paths, repeats included. 2 of the lowest paths were then tried in DFT. The record gives one that runs downhill from the gas if there is one, and otherwise the lowest, preferring those without side reactions. Each saddle has a negative curvature in DFT, and was followed down on both sides. A lower path, or another reaction altogether, may exist.", "zero_point_terms": "They are harmonic, from the vibrations of 16 atoms at and around the reacting bonds, with all the others held. Each is for r²SCAN+rVV10's own states, and needn't suit a method whose value is between others. DFT's are from central differences of 0.03 Å, which soften the turning of an X–H, so that a free H₂'s or HF's reads up to about 200i cm⁻¹. "}, "known_errors": ["This sort of step missed our check against measurements. Against 6 measured barriers to the desorption of H₂ from Si, Ge and diamond, and of HCl and HBr from Ge, with zero-point terms added and the lowest of our mechanisms for each, r²SCAN+rVV10 was off by 0.33 eV on average (15% of their mean size), and too high in 4. On the same structures the error was 0.34 eV (15%) in HSE06-D3(BJ), 0.43 eV (19%) in rev-vdW-DF2, 0.49 eV (21%) in RPBE. Of 8 differences over 0.3 eV between those cases, r²SCAN+rVV10 had the right sign in 8, and was off by 0.63 eV (39%) on average. Most of the references rest on desorption peaks with an assumed prefactor, and are uncertain by about 15%. The largest misses, on diamond, are each for one mechanism. These checks, and any counts of repeated searches, are from calculations in our DFT code, another code. On our DFT code's structures for 81 cases, VASP's barriers and energies differed from that code's by a mean 0.016 eV in r²SCAN+rVV10 (1.4% of their mean size), by 0.009 eV or less in HSE06-D3(BJ) and RPBE (under 1%), and by 0.031 eV in rev-vdW-DF2 (3%). In the 38 quickest of 64 cases that were repeated whole, r²SCAN+rVV10's values differed by a median 0.013 eV (1%). But three of those searches ended with another path or site, and had values up to fourfold, or 1.5 eV, apart.", "In 94 random steps of this kind, a second search with two to four times the tries found a path more than 0.1 eV lower, or one with no barrier, in 6, where barriers averaged 1.0 eV. Six slower ones hadn't ended, and neither search can find a mechanism that wasn't among its routes.", "In our DFT code, a finer k-mesh moved barriers and reaction energies by under 0.01 eV on average (under 1%), and by 0.17 eV at most.", "Energies are electronic ones, extrapolated to no smearing, with no zero-point, thermal or entropy terms and no spin–orbit coupling. They hold for this slab and coverage, and the slab's size wasn't varied for this case."], "reacting_bonds": {"site_and_mechanism": "the two groups join and leave", "bonds_to_form": ["C74–H73"], "bonds_to_break": ["Ga5–C74", "P8–H73"]}, "outcome": "One saddle was found on the path.", "values": [{"quantity": "barrier", "definition": "The energy of the saddle less that of the surface before the step.", "eV": {"r²SCAN+rVV10": 1.18, "HSE06-D3(BJ)": 1.24, "rev-vdW-DF2": 1.15, "RPBE": 1.25}, "agreement": "The slab's 3 methods with dispersion span 0.09 eV, or 8% of r²SCAN+rVV10's value.", "zero_point_term_to_add_eV": {"r²SCAN+rVV10": -0.09}}, {"quantity": "reverse barrier", "definition": "The energy of the saddle less that of the path's end.", "eV": {"r²SCAN+rVV10": 1.7, "HSE06-D3(BJ)": 1.76, "rev-vdW-DF2": 1.67, "RPBE": 1.93}, "agreement": "The slab's 3 methods with dispersion span 0.09 eV, or 5% of r²SCAN+rVV10's value.", "zero_point_term_to_add_eV": {"r²SCAN+rVV10": -0.15}}, {"quantity": "reaction energy", "definition": "The energy of the products apart less that of the surface before the step. It's negative where the step releases energy. The surface after is the lowest of 2 relaxed forms.", "eV": {"r²SCAN+rVV10": -0.24, "HSE06-D3(BJ)": -0.2, "rev-vdW-DF2": -0.28, "RPBE": -0.87}, "agreement": "The slab's 3 methods with dispersion agree on the sign, and span 0.08 eV, or 33% of r²SCAN+rVV10's value. RPBE, without dispersion, has the same sign as r²SCAN+rVV10.", "zero_point_term_to_add_eV": {"r²SCAN+rVV10": 0.06}}, {"quantity": "reaction energy before anything leaves", "definition": "The energy of the path's end less that of the surface before the step.", "eV": {"r²SCAN+rVV10": -0.52, "HSE06-D3(BJ)": -0.52, "rev-vdW-DF2": -0.52, "RPBE": -0.68}, "agreement": "The slab's 3 methods with dispersion agree on the sign, and span 0.00 eV, or 0% of r²SCAN+rVV10's value. RPBE, without dispersion, has the same sign as r²SCAN+rVV10.", "zero_point_term_to_add_eV": {"r²SCAN+rVV10": 0.07}}, {"quantity": "desorption energy of what leaves", "definition": "The energy of the products apart less that of the path's end. It includes the surface's relaxation afterwards, and no barrier to it was searched for.", "eV": {"r²SCAN+rVV10": 0.28, "HSE06-D3(BJ)": 0.32, "rev-vdW-DF2": 0.24, "RPBE": -0.19}, "agreement": "The slab's 3 methods with dispersion agree on the sign, and span 0.08 eV, or 29% of r²SCAN+rVV10's value. RPBE, without dispersion, has the opposite sign to r²SCAN+rVV10.", "zero_point_term_to_add_eV": {"r²SCAN+rVV10": -0.01}}], "rate_constants": {"about": "log₁₀ of rates in s⁻¹ over one saddle at one site, by harmonic transition-state theory. Each takes its method's energies, and r²SCAN+rVV10's quantum vibrations of the atoms that the zero-point terms cover, with those under 50 cm⁻¹ raised to that. The spread is that of the methods with dispersion. It isn't the whole error, since tunnelling, other paths, anharmonic motion and the other atoms' entropy are left out. None is given where a barrier is too low for the theory, or from a molecule that the method binds by under 3kT. They haven't been checked against measurements, and aren't rates of growth or etching.", "tables": [{"of": "From the surface before the step over the saddle.", "rates": [{"celsius": 400, "log10_per_second": {"r²SCAN+rVV10": 4.5, "HSE06-D3(BJ)": 4.0, "rev-vdW-DF2": 4.7, "RPBE": 4.0}, "spread_in_decades": 0.7}, {"celsius": 550, "log10_per_second": {"r²SCAN+rVV10": 6.0, "HSE06-D3(BJ)": 5.6, "rev-vdW-DF2": 6.2, "RPBE": 5.6}, "spread_in_decades": 0.6}, {"celsius": 700, "log10_per_second": {"r²SCAN+rVV10": 7.1, "HSE06-D3(BJ)": 6.8, "rev-vdW-DF2": 7.2, "RPBE": 6.7}, "spread_in_decades": 0.4}]}, {"of": "Backwards from the path's end over the saddle. The molecule can desorb instead, so this doesn't rank gases by how readily they react.", "rates": [{"celsius": 400, "log10_per_second": {"r²SCAN+rVV10": -0.1, "HSE06-D3(BJ)": -0.5, "rev-vdW-DF2": 0.2, "RPBE": null}, "spread_in_decades": 0.7}, {"celsius": 550, "log10_per_second": {"r²SCAN+rVV10": 2.1, "HSE06-D3(BJ)": 1.7, "rev-vdW-DF2": 2.3, "RPBE": null}, "spread_in_decades": 0.6}, {"celsius": 700, "log10_per_second": {"r²SCAN+rVV10": 3.6, "HSE06-D3(BJ)": 3.3, "rev-vdW-DF2": null, "RPBE": null}}]}]}, "notes": ["HSE06-D3(BJ)'s exact exchange is on VASP's coarser grid (PRECFOCK = Fast). "], "states": {"about": "All of these are r²SCAN+rVV10's, unless a key names another method. An atom's number is its place in the cell, and a bonded neighbour is any atom within about 1.3 times the sum of the covalent radii, which at a saddle can be a mere contact. Energies count from the surface before the step, with any arriving gas far away. An imaginary wavenumber is from DFT's curvature along a direction that the optimiser's model gave, so its size is roughly a lower limit. A slab's gap and edges are those of the whole thin slab at its k-points, surface states and underside included, so they aren't the material's own. Those points omit Γ, so they can overstate even the slab's gap, and serve only to compare states. Where a molecule has no bound empty level, its LUMO is a state of its box. The dipole is the whole cell's, and is positive where its positive end is on top. Bader's charges are from VASP's smooth valence density, in basins that critic2 found, and in tests lay up to 0.23 e from those of our DFT code (about 6% of Si's, and 10% of H's). ", "in_order": [{"state": "the surface before the step", "is": "a minimum", "energy_eV": 0.0, "lengths_Å": {"C74–H73": 2.96, "Ga5–C74": 1.99, "P8–H73": 1.41}, "bonded_neighbours_Å": {"Ga5": "C74 1.99, P3 2.39, P2 2.39, P17 2.41", "P8": "H73 1.41, Ga10 2.36, Ga11 2.36, Ga20 2.43", "H73": "P8 1.41", "C74": "H79 1.10, H80 1.10, C75 1.53, Ga5 1.99"}, "bader_charges_e": {"Ga5": 0.96, "P8": -0.17, "H73": -0.4, "C74": -0.33}, "gap_eV": {"r²SCAN+rVV10": 1.74, "HSE06-D3(BJ)": 2.23}, "band_edges_from_the_vacuum_eV": {"r²SCAN+rVV10": {"highest_filled": -5.53, "lowest_empty": -3.79}, "HSE06-D3(BJ)": {"highest_filled": -5.8, "lowest_empty": -3.57}}, "dipole_e_Å": -0.15}, {"state": "the path's start", "is": "a minimum", "energy_eV": 0.0, "lengths_Å": {"C74–H73": 2.91, "Ga5–C74": 1.99, "P8–H73": 1.41}}, {"state": "the saddle", "is": "a saddle", "energy_eV": 1.18, "lengths_Å": {"C74–H73": 1.49, "Ga5–C74": 2.19, "P8–H73": 1.72}, "angles_deg": {"Ga5–C74–H73": 128, "P8–H73–C74": 157}, "imaginary_wavenumber_per_cm": 1256, "bonded_neighbours_Å": {"Ga5": "C74 2.19, P3 2.37, P2 2.37, P17 2.39", "P8": "H73 1.72, Ga11 2.32, Ga10 2.34, Ga20 2.42", "H73": "P8 1.72", "C74": "H80 1.09, H79 1.09, C75 1.51, Ga5 2.19"}, "bader_charges_e": {"Ga5": 0.92, "P8": -0.74, "H73": 0.16, "C74": -0.36}, "gap_eV": {"r²SCAN+rVV10": 1.78, "HSE06-D3(BJ)": 2.25}, "dipole_e_Å": -0.02}, {"state": "the path's end", "is": "a minimum", "energy_eV": -0.52, "lengths_Å": {"C74–H73": 1.09, "Ga5–C74": 3.09, "P8–H73": 3.55}, "bonded_neighbours_Å": {"Ga5": "P2 2.32, P17 2.32, P3 2.32", "P8": "Ga10 2.31, Ga11 2.31, Ga20 2.37", "H73": "C74 1.09", "C74": "H80 1.09, H73 1.09, H79 1.10, C75 1.52"}, "bader_charges_e": {"Ga5": 0.83, "P8": -0.77, "H73": 0.04, "C74": -0.02}, "gap_eV": {"r²SCAN+rVV10": 1.89, "HSE06-D3(BJ)": 2.36}, "dipole_e_Å": -0.1}, {"state": "the surface after the step", "is": "a minimum", "bonded_neighbours_Å": {"Ga5": "P2 2.31, P3 2.31, P17 2.32", "P8": "Ga10 2.31, Ga11 2.31, Ga20 2.37"}, "bader_charges_e": {"Ga5": 0.8, "P8": -0.77}, "gap_eV": {"r²SCAN+rVV10": 1.88, "HSE06-D3(BJ)": 2.34}, "band_edges_from_the_vacuum_eV": {"r²SCAN+rVV10": {"highest_filled": -5.79, "lowest_empty": -3.92}, "HSE06-D3(BJ)": {"highest_filled": -6.03, "lowest_empty": -3.69}}, "dipole_e_Å": -0.24}, {"state": "the leaving gas", "is": "a molecule of C₂H₆", "lengths_Å": {"C74–H73": 1.09}, "bonded_neighbours_Å": {"H73": "C74 1.09", "C74": "H79 1.09, H73 1.09, H80 1.09, C75 1.52"}, "bader_charges_e": {"H73": -0.01, "C74": 0.07}, "homo_lumo_gap_eV": {"r²SCAN+rVV10": 8.32, "HSE06-D3(BJ)": 8.74}}]}, "structures": {"about": "Positions in Å of the reacting groups and the atoms that hold them, with the vacuum along +z. The slab is periodic in its plane, so two bonded atoms may be printed a cell apart. The minima and saddles are r²SCAN+rVV10's.", "the path's start": "P2 3.86 1.09 15.17; P3 7.65 1.14 15.17; Ga5 5.74 2.56 15.09; P8 3.86 6.83 14.83; Ga10 1.74 7.83 14.53; Ga11 5.97 7.84 14.53; P17 5.78 3.94 13.11; Ga20 3.89 5.28 12.97; H73 3.86 5.98 15.96; C74 5.56 3.73 16.69; C75 5.95 3.04 17.99; H76 5.77 3.67 18.87; H77 5.40 2.11 18.14; H78 7.02 2.78 17.99; H79 6.14 4.65 16.55; H80 4.50 4.02 16.73", "the saddle": "P2 3.84 1.07 15.15; P3 7.66 1.18 15.21; Ga5 5.71 2.50 14.92; P8 3.89 6.70 15.04; Ga10 1.85 7.76 14.57; Ga11 5.87 7.78 14.52; P17 5.77 3.96 13.04; Ga20 3.88 5.35 13.03; H73 4.45 5.38 16.00; C74 5.16 4.10 16.30; C75 5.20 3.83 17.78; H76 4.70 4.60 18.37; H77 4.73 2.87 18.03; H78 6.24 3.78 18.13; H79 5.94 4.70 15.84; H80 4.23 3.88 15.77", "the path's end": "P2 3.85 1.13 15.16; P3 7.69 1.13 15.16; Ga5 5.77 2.30 14.59; P8 3.85 6.59 15.16; Ga10 1.92 7.72 14.56; Ga11 5.78 7.72 14.56; P17 5.77 4.02 13.04; Ga20 3.85 5.38 13.11; H73 5.73 4.90 17.65; C74 5.61 3.89 17.24; C75 5.98 2.80 18.24; H76 5.37 2.88 19.14; H77 5.84 1.81 17.82; H78 7.03 2.89 18.55; H79 6.27 3.88 16.36; H80 4.57 3.81 16.91"}, "run_times": ["relaxations with the learned potential PET-MAD and D3(BJ) (80 atoms): 46 s on 8 vCPUs (Intel Xeon).", "search for the step's paths with the learned potential PET-MAD and D3(BJ) (80 atoms): 734 s on 16 vCPUs (AMD EPYC).", "r²SCAN+rVV10 relaxation in VASP, with the learned potential PET-MAD choosing the steps, 4 runs (72 to 80 atoms): 787 to 1,217 s each on 32 vCPUs (AMD EPYC, Intel Xeon).", "r²SCAN+rVV10 single point in VASP, after a rough start in RPBE, 8 runs (72 to 80 atoms): 441 to 1,469 s each on 32 vCPUs (AMD EPYC, Intel Xeon).", "r²SCAN+rVV10 search for saddles and their ends in VASP, with the learned potential PET-MAD choosing the steps (80 atoms): 5,975 s on 32 vCPUs (Intel Xeon).", "r²SCAN+rVV10 relaxation of a molecule in VASP, with the learned potential PET-MAD choosing the steps (8 atoms): 107 s on 8 vCPUs (AMD EPYC).", "r²SCAN+rVV10 single point of a molecule in VASP, after a rough start in RPBE (8 atoms): 112 s on 8 vCPUs (Intel Xeon).", "rev-vdW-DF2 single point of a molecule in VASP, after a rough start in RPBE (8 atoms): 36 s on 8 vCPUs (AMD EPYC).", "RPBE single point of a molecule in VASP, after a rough start in RPBE (8 atoms): 19 s on 8 vCPUs (AMD EPYC).", "HSE06-D3(BJ) single point of a molecule in VASP, after a rough start in RPBE (8 atoms): 30 s on 8 vCPUs (AMD EPYC).", "rev-vdW-DF2 single point in VASP, after a rough start in RPBE, 4 runs (72 to 80 atoms): 280 to 360 s each on 32 vCPUs (AMD EPYC, Intel Xeon).", "RPBE single point in VASP, after a rough start in RPBE, 4 runs (72 to 80 atoms): 159 to 210 s each on 32 vCPUs (AMD EPYC).", "HSE06-D3(BJ) single point in VASP, after a rough start in RPBE, 4 runs (72 to 80 atoms): 1,335 to 3,229 s each on 32 vCPUs (AMD EPYC).", "r²SCAN+rVV10 force constants by finite differences in VASP, 4 runs (72 to 80 atoms): 8,007 to 25,191 s each on 32 vCPUs (AMD EPYC, Intel Xeon).", "r²SCAN+rVV10 force constants by finite differences in VASP (8 atoms): 1,401 s on 8 vCPUs (Intel Xeon)."]}